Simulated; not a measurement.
{"formula": "AgZnIn", "space_group": "P3m1", "property": "orbital make-up of the electronic states", "method": {"name": "r²SCAN, with Löwdin's projections of the states", "program": "our DFT code", "known_error": "In our tests on 61 crystals, our DFT code and VASP agreed within 0.05 eV on a centre and 1 point on a share nine times in ten, but another choice of orbitals often changes a share by 10 to 60% of itself, and typically moves a centre by 0.1 eV, or by 0.3 for an early metal's d and 0.7 for a metal's p."}, "notes": ["Our DFT code projects the states on free atoms' orbitals, made orthogonal by Löwdin's method, and our own script averages over energy, so counts and shares are approximate.", "A shell's centre is the mean energy of the middle 80% of its filled states, over all its element's atoms, and its marks are the means around their 10% and 90% points. Its count includes its share of the bonds, so a formally empty shell has one too.", "In our tests against measurement (in arXiv:1505.05245 and arXiv:2007.11150), r²SCAN put the d states of Zn and Cd 1.6 to 3.2 eV too high.", "Energies are from the Fermi level, and states are counted down to −12 eV, or −17 for Zn 3d, In 5s and In 5p. A shell may have gaps between its marks, so its centre is a mean and needn't be a level. Weight in a distant band can pull a mark far out, and the centre too.", "Densities of states are of both spins, and are converged to about 5%, except beside narrow peaks and in dips. Those at the Fermi level are averaged over about 0.1 eV, so beside a steep edge they take in its tail.", "These states are calculated without spin–orbit coupling, which would split In 5p."], "caution": "Some of these results are doubtful; see the notes after them.", "values": {"filled_shells": {"Ag 4d": {"electrons_per_atom": 9.8, "centre_eV": -5.14, "lower_mark_eV": -6.2, "upper_mark_eV": -4.2}, "Zn 3d": {"electrons_per_atom": 10.0, "centre_eV": -7.6, "lower_mark_eV": -7.8, "upper_mark_eV": -7.2}, "In 5s": {"electrons_per_atom": 1.3, "centre_eV": -5.27, "lower_mark_eV": -9.4, "upper_mark_eV": -1.0}, "In 5p": {"electrons_per_atom": 2.4, "centre_eV": -3.83, "lower_mark_eV": -8.1, "upper_mark_eV": -0.6}}, "states_at_the_fermi_level_per_eV_per_atom": 0.33, "mean_states_per_eV_per_atom_in_ranges_from_the_fermi_level": {"−1.5 to 0 eV": 0.32, "−0.3 to 0 eV": 0.32, "0 to 0.3 eV": 0.33, "0 to 1.5 eV": 0.29}, "shares_at_the_fermi_level_percent": {"In 5p": 36, "In 5s": 11, "Ag 4d": 5, "Zn 3d": 1, "the rest": 47}, "states_at_the_fermi_level_per_eV_per_atom_of_its_element": {"Ag 4d": 0.048, "Zn 3d": 0.007, "In 5s": 0.11, "In 5p": 0.36}}, "structure": {"cell": {"a": 3.131, "c": 6.725}, "sites": [["Ag", "1a", 0, 0, 0], ["Zn", "1b", "1/3", "2/3", 0.2996], ["In", "1c", "2/3", "1/3", 0.6448]], "relaxed_in": "r²SCAN", "starting_structure": "a guess, made by putting other elements into a known structure and scaling its cell"}, "ground_state": {"method": "r²SCAN", "program": "our DFT code", "energy_above_hull_meV_per_atom": 127, "magnetic_order": "none"}, "notes_on_the_results": {"notes": ["Within 1.5 eV of the Fermi level the density of states, per eV and atom and averaged over about 0.1 eV, is highest (0.37) at −0.50 eV. Within 1.5 eV of the Fermi level it is lowest (0.24) at +1.00 eV.", "The rest of the states lies in shells that aren't named, such as most elements' outer s, or in no orbital, as between the atoms. At the Fermi level it is so large that the named shells are a poor description. Most metals' empty p shells aren't projected on, so their neighbours' counts and shares take in part of that weight."]}, "run_times": {"this_property": ["Our DFT code, r²SCAN single point with density of states (3 atoms, 1,014 k-points, 5,760-point k-mesh for the density of states): 88 s on 4 vCPUs (Intel Xeon)."]}}